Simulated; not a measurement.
{"formula": "CsVHP3O10", "space_group": "C2/c", "property": "band gap and magnetic moments under pressure", "method": {"name": "r²SCAN+U (U = 1 eV on V), from cells of slightly less and more volume with the shape and atoms relaxed, at 0 K", "program": "dft", "known_error": "In our tests of r²SCAN on nine mostly stiff crystals without moments, the gap's dE/d ln V was on average 1.0 eV from the measured one and its dE/dP 7 meV per GPa, though a soft crystal's error per GPa can be many times that, and those tests say nothing of a magnet's slopes."}, "notes": ["The remaining notes are on the crystal's structure and ground state.", "In our tests on oxides, the gap in r²SCAN with a U missed measured ones by 0.5 eV on average, and was about as often too wide as too narrow.", "r²SCAN+U can choose the wrong magnetic order, or give one to a crystal that really has none."], "caution": "Some of these results are doubtful; see the notes after them.", "values": {"gap_slope_with_pressure_meV_per_GPa": 0.2, "gap_slope_with_log_volume_eV": -0.01, "least_direct_gap_slope_with_log_volume_eV": 0.05, "log_moment_slope_with_log_volume": 0.05, "hydrostatic_bulk_modulus_GPa": 49.0}, "structure": {"cell": {"a": 12.144, "b": 8.787, "c": 9.018, "beta": 110.63}, "sites": [["Cs", "4e", 0, 0.0599, 0.25], ["V", "4c", 0.25, 0.25, 0], ["H", "4d", 0.25, 0.25, 0.5], ["P", "4e", 0, 0.6247, 0.25], ["P", "8f", 0.2068, 0.4395, 0.301], ["O", "8f", 0.0718, 0.287, 0.8933], ["O", "8f", 0.0827, 0.4854, 0.6955], ["O", "8f", 0.1753, 0.3197, 0.401], ["O", "8f", 0.2138, 0.065, 0.1013], ["O", "8f", 0.2407, 0.125, 0.8139]], "relaxed_in": "r²SCAN+U (U = 1 eV on V)", "starting_structure": "a calculated one from the Materials Project"}, "ground_state": {"method": "r²SCAN+U", "program": "dft", "energy_above_hull_meV_per_atom": 0, "band_gap_eV": 1.83, "magnetic_order": "antiferromagnetic"}, "notes_on_the_results": {"notes": ["With 2% less and more volume (steps of 0.02 in ln V), and the shape and atoms relaxed, in the same magnetic order, the pressure changes by +0.96 and −1.00 GPa, which is a bulk modulus of 49.0 GPa. Each 1% of volume changes a by 0.57%, b by −0.09% and c by 0.66%, and the angles too.", "The r²SCAN+U gap changes by +1 meV when squeezed and by +1 meV when stretched, so dE/d ln V is −0.01 eV and dE/dP is 0.2 meV per GPa. The two sides differ, so that slope is rough.", "The least direct gap changes by 0 meV when squeezed and by +2 meV when stretched, so its dE/d ln V is 0.05 eV and its dE/dP is −0.9 meV per GPa. The two sides differ, so that slope is rough.", "The integral of the spin density's size, which is 0.13 μB per atom, changes by −0.09% when squeezed and by +0.11% when stretched, so d ln m/d ln V is 0.05.", "A slope of under 1 eV in the volume is within the method's error, so even its sign is unsure."]}, "run_times": {"this_property": ["r²SCAN+U relaxation in a fixed cell, 7 runs (32 atoms, 84 k-points, spin-polarised): from 81 s (3 steps) to 2.9 min (6 steps) on 16 vCPUs (AMD EPYC), summing to 16 min.", "r²SCAN+U single point with band energies, 3 runs (32 atoms, 84 k-points, bands at 52 k-points, spin-polarised): 48 to 51 s each on 16 vCPUs (AMD EPYC), summing to 2.5 min.", "Together these used 4.8 vCPU-hours."]}}